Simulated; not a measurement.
{"formula": "ScGa2Al", "space_group": "P4/mmm", "property": "orbital make-up of the electronic states", "method": {"name": "r²SCAN, with Löwdin's projections of the states", "program": "our DFT code", "known_error": "In our tests on 61 crystals, our DFT code and VASP agreed within 0.05 eV on a centre and 1 point on a share nine times in ten, but another choice of orbitals often changes a share by 10 to 60% of itself, and typically moves a centre by 0.1 eV, or by 0.3 for an early metal's d and 0.7 for a metal's p."}, "notes": ["Our DFT code projects the states on free atoms' orbitals, made orthogonal by Löwdin's method, and our own script averages over energy, so counts and shares are approximate.", "A shell's centre is the mean energy of the middle 80% of its filled states, over all its element's atoms, and its marks are the means around their 10% and 90% points. Its count includes its share of the bonds, so a formally empty shell has one too.", "Energies are from the Fermi level, and states are counted down to −17 eV. A shell may have gaps between its marks, so its centre is a mean and needn't be a level. Weight in a distant band can pull a mark far out, and the centre too.", "Densities of states are of both spins, and are converged to about 5%, except beside narrow peaks and in dips. Those at the Fermi level are averaged over about 0.1 eV, so beside a steep edge they take in its tail.", "The rest of the states lies in shells that aren't named, such as most elements' outer s, or in no orbital, as between the atoms. Most metals' empty p shells aren't projected on, so their neighbours' counts and shares take in part of that weight.", "The d shell of Sc is wide enough to take in part of the neighbours' states, so its weight in the filled states and at the Fermi level can be too high."], "structure": {"cell": {"a": 4.085, "c": 4.023}, "sites": [["Sc", "1a", 0, 0, 0], ["Ga", "2e", 0, 0.5, 0.5], ["Al", "1c", 0.5, 0.5, 0]], "relaxed_in": "r²SCAN", "starting_structure": "a calculated one from the Alexandria database"}, "values": {"filled_shells": {"Sc 3d": {"electrons_per_atom": 2.2, "centre_eV": -2.29, "lower_mark_eV": -6.1, "upper_mark_eV": -0.4}, "Ga 4s": {"electrons_per_atom": 1.1, "centre_eV": -6.74, "lower_mark_eV": -10.0, "upper_mark_eV": -2.6}, "Ga 4p": {"electrons_per_atom": 2.2, "centre_eV": -3.8, "lower_mark_eV": -8.3, "upper_mark_eV": -1.1}, "Al 3p": {"electrons_per_atom": 2.0, "centre_eV": -4.1, "lower_mark_eV": -9.0, "upper_mark_eV": -1.0}}, "states_at_the_fermi_level_per_eV_per_atom": 0.37, "mean_states_per_eV_per_atom_in_ranges_from_the_fermi_level": {"−1.5 to 0 eV": 0.32, "−0.3 to 0 eV": 0.33, "0 to 0.3 eV": 0.34, "0 to 1.5 eV": 0.42}, "shares_at_the_fermi_level_percent": {"Sc 3d": 37, "Ga 4p": 27, "Al 3p": 15, "Ga 4s": 12, "the rest": 9}, "states_at_the_fermi_level_per_eV_per_atom_of_its_element": {"Sc 3d": 0.55, "Ga 4s": 0.091, "Ga 4p": 0.2, "Al 3p": 0.22}}, "ground_state": {"method": "r²SCAN", "program": "our DFT code", "energy_above_hull_meV_per_atom": 2, "magnetic_order": "none"}, "notes_on_the_results": {"notes": ["Within 1.5 eV of the Fermi level the density of states, per eV and atom and averaged over about 0.1 eV, is highest (0.64) at +1.00 eV. Within 1.5 eV of the Fermi level it is lowest (0.27) at −0.70 eV."]}, "run_times": {"this_property": ["Our DFT code, r²SCAN single point with density of states (4 atoms, 9×9×9 k-mesh, 16×16×16 k-mesh for the density of states): 14 s on 4 vCPUs (AMD EPYC)."]}}